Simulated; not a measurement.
{"formula": "Hf2ON2", "space_group": "P1", "property": "spin–orbit splittings at the band edges", "method": {"name": "r²SCAN with spin–orbit coupling", "program": "dft", "known_error": "In our tests on 11 semiconductors with no atom heavier than tellurium, r²SCAN's split-off energies were typically 5% under the measured ones (in Carrier and Wei, arXiv:cond-mat/0403409), while its gaps are usually too narrow, and its spin splittings have had only one test against measurement (Sakano et al., arXiv:1205.3005)."}, "notes": ["The bands, and so the gap, were made self-consistent with spin–orbit coupling, with no atom moved.", "Coordinates of k are in the reciprocal axes of the conventional cell.", "The remaining notes are on the crystal's structure and ground state.", "The gap in r²SCAN is typically 20 to 30% too narrow, by our tests."], "caution": "The crystal's structure or ground state is in some doubt; see the notes after the results.", "values": {"r²SCAN_gap_without_the_coupling_eV": 2.29, "r²SCAN_gap_with_the_coupling_eV": 2.28, "valence_top_at": "near k = (0.46, −0.48, 0.46)", "conduction_bottom_at": "Γ", "valence_spin_splitting_meV": 13, "valence_spin_splitting_coefficient_α_eV_Å": 0.13, "conduction_spin_splitting_meV": 0, "conduction_spin_splitting_coefficient_α_eV_Å": 0.07}, "structure": {"cell": {"a": 8.682, "b": 8.699, "c": 8.715, "alpha": 109.53, "beta": 109.33, "gamma": 109.4}, "sites": [["Hf", "1a", 0, 0, 0], ["Hf", "1a", -0.0002, 0.5111, 0.5013], ["Hf", "1a", 0.0284, 0.7942, 0.2468], ["Hf", "1a", 0.2052, 0.2607, 0.4673], ["Hf", "1a", 0.2461, 0.4825, 0.2152], ["Hf", "1a", 0.2499, 0.9812, 0.7136], ["Hf", "1a", 0.2858, 0.76, 0.0416], ["Hf", "1a", 0.4604, 0.7224, 0.7481], ["Hf", "1a", 0.4809, 0.0028, 0.4947], ["Hf", "1a", 0.4975, 0.5075, 0.9864], ["Hf", "1a", 0.531, 0.2892, 0.2517], ["Hf", "1a", 0.7047, 0.2574, 0.9649], ["Hf", "1a", 0.7442, 0.038, 0.2831], ["Hf", "1a", 0.7493, 0.5411, 0.7844], ["Hf", "1a", 0.7924, 0.7573, 0.5341], ["Hf", "1a", 0.9746, 0.2288, 0.7531], ["O", "1a", 0.2227, 0.7429, 0.7688], ["O", "1a", 0.268, 0.2372, 0.2302], ["O", "1a", 0.5278, 0.5605, 0.2809], ["O", "1a", 0.7193, 0.9547, 0.4807], ["O", "1a", 0.7272, 0.7833, 0.7663], ["O", "1a", 0.7429, 0.2796, 0.7303], ["O", "1a", 0.7745, 0.271, 0.2263], ["O", "1a", 0.9627, 0.2515, 0.0191], ["N", "1a", 0.0025, 0.2791, 0.5441], ["N", "1a", 0.0335, 0.7725, 0.9813], ["N", "1a", 0.037, 0.0208, 0.7711], ["N", "1a", 0.2239, 0.4723, 0.9564], ["N", "1a", 0.2329, 0.5185, 0.4636], ["N", "1a", 0.261, 0.7389, 0.2733], ["N", "1a", 0.2726, 0.0588, 0.5146], ["N", "1a", 0.454, 0.2368, 0.974], ["N", "1a", 0.4671, 0.4638, 0.7256], ["N", "1a", 0.4903, 0.0495, 0.2664], ["N", "1a", 0.5128, 0.9741, 0.738], ["N", "1a", 0.5411, 0.7812, 0.0308], ["N", "1a", 0.7557, 0.496, 0.5317], ["N", "1a", 0.7708, 0.5379, 0.0422], ["N", "1a", 0.9521, 0.0007, 0.2223], ["N", "1a", 0.9842, 0.7344, 0.4539]], "relaxed_in": "r²SCAN", "starting_structure": "a calculated one from the Materials Project"}, "ground_state": {"method": "r²SCAN", "program": "dft", "energy_above_hull_meV_per_atom": 11, "magnetic_order": "none"}, "notes_on_the_results": {"notes": ["Without the coupling, neither edge is a threefold level that lies clear of the other bands, so no split-off energy is given.", "Spins at the valence edge: the band's two branches lie 13 meV apart. The edge lies 0.055 Å⁻¹ from the zone-boundary point k = (0.5, −0.5, 0.5), where time reversal makes them meet, and 3.6 meV higher than the band there. Near that point they part by 2αk, with a linear coefficient α of 0.13 eV Å roughly along [3 2 3] and next to nothing across it. The spins keep mostly to one axis, roughly along [1 1 2]. Their component along it makes up 99% of their squared length, with each direction of k weighted by its splitting squared. Rashba's pattern makes up 8% of the spins' squared length, with the same weights.", "Spins at the conduction edge: the band's two branches lie within 1 meV of each other. Near Γ they part by 2αk, with a linear coefficient α of 0.07 eV Å roughly along [1 3 −1], under 0.05 roughly along [2 2 3], and next to nothing at right angles to both. The spins mix Rashba's pattern with Dresselhaus's. Their component along any one axis makes up at most 68% of their squared length, with each direction of k weighted by its splitting squared. Rashba's pattern makes up 26% of the spins' squared length, with the same weights.", "The remaining notes are on the crystal's structure and ground state.", "The crystal lies 11 meV per atom above another structure of this formula, one from the Materials Project in space group P1 too but with its atoms arranged differently."]}, "run_times": {"this_property": ["r²SCAN+SOC single point with band energies (40 atoms, 3×3×3 k-mesh, with a search for the band edges over many further k-points): 7.5 min on 16 vCPUs (AMD EPYC)."]}}